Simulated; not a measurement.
{"material": "amorphous As₃₁Ge₂₆Ga₁₂Se₃₁", "nominal_atomic_percent": {"As": 31.0, "Ga": 12.0, "Ge": 26.0, "Se": 31.0}, "how_its_cells_were_made": "A learned potential (a NEP) cooled 6 melts of about 100 atoms (starting temperature 1200 K) at 0.7 K/ps, under 0.3 GPa, and another, PET-MAD, annealed them. VASP, in r²SCAN+rVV10 without spin, then relaxed each glass's atoms and volume at 0 K. The melts were cooled under a load, which was chosen to bring six trial glasses near their measured densities. So fast a quench leaves more disorder than a real glass has, and the composition may really crystallise or unmix.", "cell": "Number 4 of 6. One cell's values scatter about the glass's.", "atoms_in_the_cell": {"As": 32, "Ga": 12, "Ge": 27, "Se": 32}, "structure": {"method": "A learned potential's quench, last relaxed in r²SCAN+rVV10 by our DFT code.", "cubic_cell_side_angstrom": 13.899, "positions_angstrom": {"As": [[6.77, 13.39, 2.77], [13.66, 2.47, 12.98], [8.21, 4.38, 11.55], [11.0, 2.63, 2.52], [9.58, 6.04, 2.55], [3.39, 7.9, 12.72], [5.62, 6.8, 12.53], [5.37, 12.96, 10.72], [5.66, 1.42, 11.44], [7.94, 12.97, 6.78], [6.34, 6.7, 0.96], [2.07, 0.28, 12.5], [10.26, 4.81, 12.78], [6.77, 2.04, 5.04], [4.27, 10.41, 2.36], [11.45, 4.79, 3.66], [13.72, 13.44, 9.03], [12.67, 12.91, 11.18], [11.27, 2.0, 9.92], [5.82, 0.21, 6.44], [7.64, 1.81, 8.89], [8.04, 4.91, 4.09], [3.88, 0.04, 8.96], [8.05, 9.41, 2.31], [0.18, 11.29, 12.4], [1.97, 10.49, 10.93], [3.48, 3.82, 13.85], [4.54, 4.62, 11.8], [9.43, 0.76, 7.6], [2.89, 11.01, 0.42], [2.54, 7.13, 1.02], [7.2, 6.76, 5.38]], "Ga": [[11.17, 11.4, 10.06], [10.12, 10.72, 2.17], [2.0, 13.24, 0.96], [13.28, 2.35, 1.53], [0.66, 13.24, 4.05], [13.72, 5.57, 2.69], [5.28, 4.56, 1.5], [8.72, 10.64, 12.6], [4.01, 5.71, 7.92], [13.14, 3.42, 9.29], [8.7, 11.17, 8.28], [6.36, 3.13, 7.17]], "Ge": [[2.45, 5.89, 11.62], [13.71, 6.45, 8.38], [9.26, 1.51, 5.24], [6.52, 11.16, 1.67], [13.67, 8.79, 12.32], [3.41, 12.17, 11.99], [0.04, 9.37, 2.72], [9.29, 3.41, 9.55], [7.19, 5.39, 7.43], [8.54, 12.67, 4.38], [9.55, 4.05, 1.11], [9.86, 3.98, 5.54], [1.73, 0.64, 10.08], [1.21, 9.14, 0.54], [5.14, 12.76, 4.54], [7.81, 10.34, 4.52], [11.3, 2.62, 12.28], [4.55, 7.96, 2.13], [1.11, 2.68, 5.58], [4.03, 1.54, 13.28], [0.24, 4.89, 12.54], [7.74, 2.19, 12.64], [4.71, 6.76, 4.34], [8.7, 8.66, 6.04], [1.21, 11.42, 8.83], [11.97, 9.5, 7.69], [11.46, 9.12, 13.59]], "Se": [[12.71, 5.55, 10.58], [11.08, 8.13, 5.92], [9.63, 5.26, 7.84], [13.71, 13.73, 1.78], [13.39, 0.85, 5.52], [9.32, 8.34, 12.79], [0.46, 9.52, 7.5], [13.0, 6.13, 0.42], [7.88, 9.0, 8.21], [13.27, 4.26, 7.0], [10.73, 11.51, 13.79], [8.87, 12.05, 10.54], [7.33, 2.91, 1.09], [5.5, 10.43, 5.24], [2.99, 13.86, 4.59], [9.75, 0.96, 13.15], [1.55, 2.97, 9.83], [3.31, 11.89, 7.81], [11.59, 8.75, 2.2], [0.23, 10.92, 4.49], [3.39, 7.3, 6.2], [4.46, 4.49, 3.79], [3.95, 0.6, 1.57], [5.98, 6.47, 9.13], [4.03, 3.39, 7.55], [1.03, 3.5, 2.89], [11.36, 8.99, 9.91], [0.63, 7.41, 3.99], [11.08, 11.72, 7.53], [10.77, 12.41, 3.7], [2.16, 6.67, 9.34], [6.56, 11.41, 13.22]]}}, "density": {"method": "The volume that VASP's r²SCAN+rVV10 gave after the learned potential's quench.", "known_error": "It was about 4% under the measured density in 32 chalcogenide glasses and films.", "g_per_cm3": 4.78}, "thermal_conductivity": {"method": "Calculated by the harmonic theory of Allen and Feldman, in r²SCAN+rVV10 without spin, by our plane-wave PAW DFT code. That relaxed the cell's atoms again at its volume, to 0.003 eV/Å, and found its force constants by perturbation theory, at 420 eV and Γ. They were interpolated to 4×4×4 wavevectors, with the long-ranged forces of the Born charges. A mode's diffusivity sums its couplings to the others by the heat flux, and we gave that sum's delta function a Gaussian's standard deviation of 0.48 meV, which is four spacings of the lower half of the modes. The modes have Bose–Einstein statistics, and the structure is frozen at every temperature. Anharmonicity, the long free paths of sound waves, any electrons' heat and a film's interfaces are left out.", "known_error": "It usually reads low, and it failed its check on changes. For about 35 chalcogenide glasses and films at room temperature, it gave a median of about 0.75 of the measured value, and 0.6 to 1.15 for eight in ten. Most bulk selenides read about 0.7, as did Ge₂Sb₂Te₅, the best-measured film, while one laboratory's films and two Te-rich glasses mostly read high. It followed the changes among bulk Ge–Ga–Se glasses, but among like tellurides it did worse than assuming none. Other temperatures are unchecked, and many such glasses soften or crystallise below 600 K.", "at_300_k_w_per_m_k": 0.198, "along_x_y_and_z_at_300_k_w_per_m_k": [0.203, 0.172, 0.219], "by_temperature_w_per_m_k": {"100 K": 0.171, "150 K": 0.186, "200 K": 0.193, "250 K": 0.196, "300 K": 0.198, "400 K": 0.2, "500 K": 0.201, "600 K": 0.201}}, "dielectric_response": {"method": "Perturbation theory in r²SCAN+rVV10 by our DFT code, on one shifted k-point, with the ions' part from the harmonic modes at Γ. One soft mode can dominate that part in a cell.", "known_error": "These weren't checked against measurements, and defect levels in a quenched cell's gap can inflate them. In 99 chalcogenide cells the electronic constant was a median 6% above that of a method in VASP, and the static one 9%. In this cell, the program warned that the k-points may be too few for this response.", "electronic_dielectric_constant": 10.7, "static_dielectric_constant": 15.2, "mean_born_charges_e": {"As": -0.56, "Ga": 2.46, "Ge": 1.84, "Se": -1.92}}, "run_times": ["r²SCAN+rVV10 relaxation, perturbation theory with a field and Allen–Feldman sums in our DFT code (103 atoms): 3,626 s on 16 vCPUs (AMD EPYC)."]}